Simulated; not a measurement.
{"formula": "KSrCrBr6", "space_group": "P-31c", "property": "Bader charges", "method": {"name": "r²SCAN+U+rVV10 (U = 1 eV on Cr), with Bader's analysis of the density", "program": "our DFT code", "known_error": "In our tests on over 100 crystals, our DFT code's and VASP's mean charges of an element differed by 0.01 e in the median, and by about 0.3 e at most, in perchlorates, where our DFT code's match a calculation with all the electrons."}, "notes": ["A Bader charge is not an oxidation state: in a salt it's usually smaller, and in an alloy it also counts how the atoms share the space.", "Our own script averages the atoms' charges, and gives any maximum of the density on a bond between two like atoms of a non-metal or metalloid to those atoms.", "The remaining notes are on the crystal's structure and ground state.", "In our tests on five chlorides and bromides, the gap in r²SCAN with a U was up to 1.5 eV too narrow.", "r²SCAN+U+rVV10 can choose the wrong magnetic order, or give one to a crystal that really has none."], "caution": "The crystal's structure or ground state is in some doubt; see the notes after the results.", "values": {"mean_charges_e": {"K": 0.85, "Sr": 1.59, "Cr": 1.52, "Br": -0.66}, "mean_basin_volumes_Å3": {"K": 21.9, "Sr": 19.9, "Cr": 10.3, "Br": 40.7}}, "structure": {"cell": {"a": 7.347, "c": 12.895}, "sites": [["K", "2b", 0, 0, 0], ["Sr", "2c", "1/3", "2/3", 0.25], ["Cr", "2d", "2/3", "1/3", 0.25], ["Br", "12i", 0.0515, 0.3922, 0.6341]], "relaxed_in": "r²SCAN+U+rVV10 (U = 1 eV on Cr)", "starting_structure": "a calculated one from the Alexandria database"}, "ground_state": {"method": "r²SCAN+U+rVV10", "program": "our DFT code", "energy_above_hull_meV_per_atom": 62, "magnetic_order": "ferromagnetic", "kind_of_order_is_decided_in_this_method": false}, "notes_on_the_results": {"notes": ["The remaining notes are on the crystal's structure and ground state.", "The magnetic order is undecided, since the lowest states are too close to rank with confidence. The spins lie 7.3 Å or more apart and hardly couple, so they would be paramagnetic at all but the lowest temperatures."]}, "run_times": {"this_property": ["Our DFT code, r²SCAN+U+rVV10 single point with Bader charges (18 atoms, 108 k-points, spin-polarised): 63 s on 16 vCPUs (Intel Xeon)."]}}